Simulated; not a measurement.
{"formula": "Ca2Pt4InSn3", "space_group": "P-4m2", "property": "electric field gradients and quadrupole couplings", "method": {"name": "r²SCAN", "program": "dft", "known_error": "These runs use's own PAW data, which differ from the ground state's."}, "notes": ["The gradients are for atoms at rest. Vzz is the tensor's principal value of largest size. A coupling is the size of eQVzz/h, for the isotope's tabulated quadrupole moment Q (Stone, IAEA, INDC(NDS)-0833, 2021). A site's number counts its element's sites in the structure's order.", "Spin–orbit coupling is left out, which can move the gradients at and beside Pt, In and Sn. In our tests it moved some heavy elements' by next to nothing, and Bi's in Bi₂Se₃ by over half."], "caution": "Some of these results are doubtful; see the notes after them.", "structure": {"cell": {"a": 4.501, "c": 10.978}, "sites": [["Ca", "2g", 0, 0.5, 0.2434], ["Pt", "1a", 0, 0, 0], ["Pt", "1b", 0.5, 0.5, 0], ["Pt", "2g", 0, 0.5, 0.6361], ["In", "1c", 0.5, 0.5, 0.5], ["Sn", "1d", 0, 0, 0.5], ["Sn", "2g", 0, 0.5, 0.8717]], "relaxed_in": "r²SCAN", "starting_structure": "a calculated one from the Alexandria database"}, "values": {"sites": {"Ca": {"Vzz_1e21_V_per_m2": 0.75, "asymmetry": 0.23, "isotope": "43Ca", "quadrupole_coupling_size_MHz": 0.736, "highest_NQR_line_MHz": 0.157}, "Pt1": {"Vzz_1e21_V_per_m2": 4.57, "asymmetry": 0.0, "Vzz_axis": "along c"}, "Pt2": {"Vzz_1e21_V_per_m2": 4.91, "asymmetry": 0.0, "Vzz_axis": "along c"}, "Pt3": {"Vzz_1e21_V_per_m2": 7.65, "asymmetry": 0.41, "Vzz_axis": "at right angles to c"}, "In": {"Vzz_1e21_V_per_m2": -4.0, "asymmetry": 0.0, "isotope": "115In", "quadrupole_coupling_size_MHz": 74.7, "highest_NQR_line_MHz": 12.4}, "Sn1": {"Vzz_1e21_V_per_m2": -5.89, "asymmetry": 0.0}, "Sn2": {"Vzz_1e21_V_per_m2": -5.49, "asymmetry": 0.12}}}, "ground_state": {"method": "r²SCAN", "program": "dft", "energy_above_hull_meV_per_atom": 53, "magnetic_order": "none"}, "notes_on_the_results": {"notes": ["At Pt1, a coarser mesh of k-points changes the gradient by 8%.", "At Pt2, a coarser mesh of k-points changes the gradient by 11%.", "At Pt3, a coarser mesh of k-points changes the gradient by 6%.", "By Löwdin's projections in the DFT code, Pt1's d orbitals hold 9.13 electrons, and dxy + dx²−y² − (dxz + dyz)/2 − dz² is −0.03, with z along the axis of Vzz; Pt2's d orbitals hold 9.13 electrons, and dxy + dx²−y² − (dxz + dyz)/2 − dz² is −0.03, with z along the axis of Vzz; Pt3's d orbitals hold 9.14 electrons, and dxy + dx²−y² − (dxz + dyz)/2 − dz² is −0.01, with z along the axis of Vzz. These counts move charge from anions to cations, so they compare only between sites with like neighbours, and to about 0.03 electron. A positive imbalance makes Vzz more positive, but uneven p orbitals, which aren't counted, often outweigh it.", "The gradient at Pt1, Pt2 and Pt3 is what is left of large parts that cancel.", "At Ca, In, Sn1 and Sn2, a coarser mesh of k-points may change the gradient by up to a quarter, or by 0.04 × 10²¹ V/m² where it is small.", "We haven't compared a gradient at Pt1, Pt2 and Pt3 with measurement, so the known error doesn't cover it."]}, "run_times": {"this_property": ["r²SCAN single point with electric field gradients (10 atoms, 1,690 k-points): 2.6 min on 4 vCPUs (Intel Xeon).", "r²SCAN single point with electric field gradients on a coarser k-mesh as a check (10 atoms, 784 k-points): 82 s on 4 vCPUs (Intel Xeon).", "r²SCAN single point (10 atoms, 384 k-points): 68 s on 4 vCPUs (Intel Xeon).", "Together these used 21 vCPU-minutes."]}}